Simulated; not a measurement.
{"formula": "Y2NiRh3", "space_group": "R-3m", "property": "relaxed structure and formation energy", "method": {"name": "r²SCAN", "program": "dft", "known_error": "On alloys and other crystals with few anions or none in our tests, it missed measured formation enthalpies by 0.05 eV per atom and volumes by 1.5% on average. Its competing phases and elements may have used any of our builds. Put on one zero, their energies agreed within 0.13 meV per atom in nine of ten, but about one magnetic run in fifty ended in another state."}, "notes": ["A learned potential took the relaxation's first steps, and DFT finished it. No distortion of lower symmetry was looked for, except any that an order of spins or orbitals brings, so the crystal may be unstable against one.", "The hull is built from a list of measured and predicted phases of these elements, in the same method. Most of those were relaxed by a learned potential and then loosely by DFT, which in a few left the potential's cell as it was.", "In our tests the cohesive energies of 22 transition metals missed by 0.4 eV per atom on average, and a compound carries its elements' errors in proportion.", "The states at the Fermi level are averaged over about 0.1 eV.", "The formation energy is relative to hcp Y (ferromagnetic in r²SCAN, unlike the real metal; the moments lower that metal by about 40 meV per Y atom), ferromagnetic fcc Ni and fcc Rh.", "Our list of phases has no other structure of this formula, so none was compared."], "values": {"formation_energy_eV_per_atom": -0.695, "energy_above_hull_meV_per_atom": 3, "cohesive_energy_eV_per_atom": 5.56, "band_gap_eV": 0.0, "states_at_fermi_level_per_eV_per_atom": 0.65, "unenhanced_sommerfeld_coefficient_mJ_per_K2_per_mol_of_atoms": 1.54, "density_g_per_cm3": 8.92, "volume_Å3_per_atom": 16.92, "magnetic_order": "none", "dimensions_of_bonding": 3, "is_polar": false, "nearest_neighbours_Å": {"Ni–Rh": 2.57, "Y–Rh": 2.96}, "neighbours": {"Y": "9 Rh (3 at 2.96 and 6 at 3.10 Å), 3 Ni at 3.12 Å and 4 Y (1 at 3.14 and 3 at 3.23 Å)", "Ni": "6 Rh at 2.57 Å and 6 Y at 3.12 Å [icosahedron]", "Rh": "2 Ni at 2.57 Å, 4 Rh at 2.67 Å and 6 Y (2 at 2.96 and 4 at 3.10 Å) [icosahedron]"}, "lowest_mixture_of_other_formulas": [{"formula": "YRh2", "space_group": "Fd-3m", "share_of_atoms": 0.6, "formation_energy_eV_per_atom": -0.774, "structure_is_from": "the Materials Project"}, {"formula": "YNi5", "space_group": "P6/mmm", "share_of_atoms": 0.2, "formation_energy_eV_per_atom": -0.292, "structure_is_from": "the Materials Project"}, {"formula": "YRh", "space_group": "Pm-3m", "share_of_atoms": 0.2, "formation_energy_eV_per_atom": -0.874, "structure_is_from": "the Materials Project"}], "energy_above_that_mixture_meV_per_atom": 3}, "structure": {"cell": {"a": 5.347, "c": 12.296}, "sites": [["Y", "6c", 0, 0, 0.3725], ["Ni", "3a", 0, 0, 0], ["Rh", "9d", 0.5, 0, 0.5]], "relaxed_in": "r²SCAN", "before_relaxation": {"source": "a guess, made by putting other elements into another crystal's structure, and relaxing or resizing it with learned potentials", "space_group": "R-3m", "cell": {"a": 5.335, "c": 12.355}, "sites": [["Y", "6c", 0, 0, 0.3731], ["Ni", "3a", 0, 0, 0], ["Rh", "9d", 0.5, 0, 0.5]]}}, "notes_on_the_results": {"notes": ["The relaxed crystal is itself among the listed phases, one built by analogy with a form of Tb₂Co₃Ni.", "No lower state came from starting with parallel or opposed spins."]}, "run_times": {"relaxation_and_ground_state": ["The learned potential PET-OMat, first guess at the structure, which DFT may not use (6 atoms): 9 s on 4 vCPUs (Intel Xeon).", "r²SCAN single point, 9 runs: from 7 s (6 atoms, 108 k-points, spin-polarised) to 29 s (12 atoms, 200 k-points, spin-polarised, light settings) on 4 vCPUs (AMD EPYC), summing to 1.8 min.", "r²SCAN single point, 2 runs (12 atoms, spin-polarised, light settings): 12 s (216 k-points) and 16 s (200 k-points) on 16 vCPUs (AMD EPYC).", "r²SCAN relaxation (6 atoms, 7×7×7 k-mesh, 5 steps): 11 s on 4 vCPUs (AMD EPYC).", "r²SCAN single point with band energies (6 atoms, 8×8×8 k-mesh, bands at 247 k-points): 20 s on 4 vCPUs (AMD EPYC).", "Together these used 17 vCPU-minutes."]}}